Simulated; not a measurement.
{"formula": "Ca2Mg5Au3", "space_group": "Cmc2_1", "property": "Bader charges", "method": {"name": "r²SCAN, with Bader's analysis of the density", "program": "our DFT code", "known_error": "In our tests on over 100 crystals, our DFT code's and VASP's mean charges of an element differed by 0.01 e in the median, and by about 0.3 e at most, in perchlorates, where our DFT code's match a calculation with all the electrons."}, "notes": ["Sites are numbered by element in the order of the structure's list, and are given only where an element's atoms differ by 0.05 e or more.", "A Bader charge is not an oxidation state: in a salt it's usually smaller, and in an alloy it also counts how the atoms share the space.", "Our own script averages the atoms' charges, and gives any maximum of the density on a bond between two like atoms of a non-metal or metalloid to those atoms.", "Electrons between the atoms, as in an electride, count as an atom's unless the density has a maximum there.", "The values leave out spin–orbit coupling."], "values": {"mean_charges_e": {"Ca": 1.36, "Mg": 1.27, "Au": -3.03}, "charges_of_unlike_sites_e": {"Mg1": 1.03, "Mg2": 1.47, "Mg3": 1.12, "Mg4": 1.36, "Mg5": 1.39, "Au1": -2.84, "Au2": -3.35, "Au3": -2.91}, "mean_basin_volumes_Å3": {"Ca": 15.0, "Mg": 10.2, "Au": 47.9}}, "structure": {"cell": {"a": 4.429, "b": 27.092, "c": 7.494}, "sites": [["Ca", "4a", 0, 0.0261, 0], ["Ca", "4a", 0, 0.3238, 0.0821], ["Mg", "4a", 0, 0.096, 0.3839], ["Mg", "4a", 0, 0.2081, 0.8864], ["Mg", "4a", 0, 0.2098, 0.2776], ["Mg", "4a", 0, 0.3692, 0.5508], ["Mg", "4a", 0, 0.4445, 0.1693], ["Au", "4a", 0, 0.1132, 0.7577], ["Au", "4a", 0, 0.2645, 0.5821], ["Au", "4a", 0, 0.4571, 0.7909]], "relaxed_in": "r²SCAN", "starting_structure": "a calculated one from the Alexandria database"}, "ground_state": {"method": "r²SCAN", "program": "our DFT code", "energy_above_hull_meV_per_atom": 34, "magnetic_order": "none"}, "run_times": {"this_property": ["Our DFT code, r²SCAN single point with Bader charges (20 atoms, 288 k-points): 44 s on 16 vCPUs (AMD EPYC)."]}}